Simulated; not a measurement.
{"material": "amorphous Si₆₃La₂₄Ca₁₃ oxide", "family": "silicate glasses and oxynitrides", "design": {"base": "Si", "second": "Ca", "second_percent": 13, "third": "La", "third_percent": 24, "fourth": null, "fourth_percent": 0, "nitrogen": 0}, "nominal_atomic_percent": {"Ca": 4.73, "La": 8.73, "O": 63.64, "Si": 22.91}, "method": "One cell of this glass, which learned potentials quenched from the melt and DFT then relaxed. One cell's values scatter about the glass's. Springs kept the hot anions from pairing. So fast a quench leaves more disorder than a real glass has, and the composition may really crystallise or unmix. VASP then calculated the cells in r²SCAN+rVV10 at one k-point, without spin. A cell counts as relaxed if no force is over 0.15 eV/Å. A learned potential proposes how the ions follow a strain or a field, and directions in which it slides are pinned. That can leave one cell's modulus a fifth too high. The moduli are Voigt's averages, an upper bound. Neighbours are counted within 1.32 times the cation's usual distance to its three nearest anions, and their means are over the cations. The mean bond length averages each kind of bond's median. The formation energy is from the elements' crystals and molecules, whose runs had their own cutoff and k-meshes, with no correction. The electrons' responses are plain r²SCAN's. The spectrum is of independent electrons on a finer mesh, with the empty bands raised by HSE06's shift. Tauc's line is fitted where α is 30,000 to 200,000 per cm, and no gap is given where it ends well below the cells' lowest transitions. The index is at 633 nm, from ε∞ in a finite field, with that spectrum's dispersion.", "check_against_measurements": {"summary": "Against measurements on dense films and bulk glasses of oxides and oxynitrides, this method's mean error, and its root-mean-square error in a change, were: density 1% low and 5% (45 cases); Young's modulus 18% low and 21% (29 cases); index 1% high and 3% (34 cases); dielectric constant κ 3% low and 37% (76 cases); Tauc gap 13% low and 23% (31 cases, and 1 with no value). Over amorphous materials of all sorts, they were 1% high and 2% for 50 bond lengths, and 1% high and 13% for 53 coordination numbers. No formation energy or thermal conductivity was compared.", "properties": {"density": {"bar": "met", "least_change_taken_as_resolved": "12%"}, "Young's modulus": {"bar": "missed, with an error in a change of 21% (23% among films), against a bar of 11% and 64% for predicting no change", "least_change_taken_as_resolved": "26%"}, "refractive index": {"bar": "missed, with an error in a change of 4.1% among films, against a bar of 3.5% and 19% for predicting no change", "least_change_taken_as_resolved": "7%"}, "dielectric constant κ": {"bar": "missed, with an error in a change of 37% (45% among films), against a bar of 15% and 90% for predicting no change", "least_change_taken_as_resolved": "57%"}, "Tauc gap": {"bar": "missed, with an error in a change of 23%, against a bar of 9% and 39% for predicting no change", "least_change_taken_as_resolved": "26%"}, "mean bond length": {"bar": "missed, with an error in a change of 2.7% among films, against a bar of 2% and 22% for predicting no change", "least_change_taken_as_resolved": "4%"}, "mean coordination number": {"bar": "missed, with an error in a change of 13% (15% among films), against a bar of 10% and 69% for predicting no change", "least_change_taken_as_resolved": "17%"}}}, "atoms_in_the_cell": {"Ca": 5, "La": 8, "O": 63, "Si": 23}, "density_g_per_cm3": 3.48, "youngs_modulus_gpa": 61.943, "mean_coordination": 5.083, "mean_bond_length_angstrom": 2.067, "formation_energy_ev_per_atom": -3.205, "static_dielectric_constant": 10.731, "refractive_index": 1.667, "tauc_gap_ev": 6.143, "bulk_modulus_gpa": 48.492, "shear_modulus_gpa": 24.063, "electronic_dielectric_constant": 2.736, "hse06_gap_between_levels_at_gamma_ev": 5.312, "failures": [], "structure_from_the_learned_potential": {"cubic_cell_side_angstrom": 11.254, "positions_angstrom": {"Ca": [[4.594, 0.735, 1.904], [9.205, 6.24, 3.798], [3.685, 7.83, 1.637], [3.279, 3.977, 0.427], [3.148, 6.216, 5.6]], "La": [[8.49, 8.251, 9.025], [2.199, 0.35, 10.436], [1.687, 1.282, 6.458], [1.454, 6.403, 9.013], [5.998, 10.31, 7.131], [5.99, 4.983, 3.012], [0.532, 2.424, 2.486], [8.799, 10.994, 0.999]], "O": [[4.07, 10.03, 5.99], [2.634, 7.766, 7.621], [1.277, 2.164, 8.683], [10.765, 3.615, 10.237], [1.157, 9.876, 0.75], [6.743, 9.366, 4.527], [5.749, 7.412, 2.783], [1.621, 2.386, 0.043], [1.92, 4.482, 9.91], [2.193, 7.353, 11.245], [3.899, 1.337, 7.428], [10.296, 8.568, 7.722], [7.342, 6.146, 5.196], [8.944, 10.316, 9.849], [8.31, 3.791, 10.937], [11.015, 7.971, 10.698], [4.174, 9.217, 3.592], [1.649, 6.382, 3.508], [1.939, 10.523, 7.464], [4.703, 5.779, 0.804], [3.942, 9.82, 0.356], [6.171, 1.273, 8.749], [2.162, 8.304, 5.111], [5.363, 5.578, 6.995], [6.114, 10.363, 10.048], [1.588, 8.78, 2.734], [2.852, 5.058, 7.465], [2.118, 2.728, 4.305], [6.703, 0.583, 5.111], [2.25, 0.462, 1.873], [4.101, 4.558, 4.411], [7.922, 5.48, 1.739], [1.508, 4.523, 1.684], [9.086, 8.554, 1.162], [6.615, 11.027, 2.475], [5.443, 7.945, 10.624], [4.815, 3.566, 8.656], [5.142, 7.497, 5.354], [7.151, 1.091, 0.125], [9.838, 1.998, 0.966], [10.915, 6.591, 1.72], [4.09, 3.033, 2.311], [6.082, 2.614, 6.56], [6.858, 3.094, 4.014], [4.07, 9.592, 8.884], [2.088, 10.759, 4.177], [10.797, 4.614, 3.379], [8.821, 11.026, 3.754], [10.573, 10.184, 5.505], [4.555, 1.864, 4.521], [1.635, 9.181, 9.551], [11.163, 0.231, 10.413], [9.179, 1.674, 9.582], [6.757, 7.77, 7.441], [10.429, 0.045, 7.81], [10.935, 1.393, 4.628], [11.096, 10.826, 2.802], [4.32, 5.939, 9.448], [6.818, 5.797, 10.456], [10.784, 7.695, 4.341], [8.286, 10.01, 7.053], [9.228, 6.341, 10.878], [4.551, 1.218, 10.865]], "Si": [[2.576, 9.263, 8.173], [10.381, 11.205, 4.269], [5.157, 2.206, 7.837], [6.319, 6.714, 6.292], [10.022, 7.397, 0.634], [3.62, 3.098, 3.882], [7.216, 10.833, 3.921], [6.1, 2.141, 5.012], [1.233, 8.621, 11.028], [4.823, 9.419, 10.356], [8.064, 5.297, 0.16], [4.321, 5.002, 8.101], [1.421, 10.424, 2.431], [0.6, 5.486, 2.55], [3.089, 9.657, 4.802], [5.312, 6.323, 10.681], [5.54, 8.375, 4.015], [9.511, 2.711, 10.798], [1.035, 7.858, 3.976], [6.019, 0.797, 10.327], [1.039, 3.127, 9.954], [9.973, 0.258, 9.365], [9.912, 9.964, 6.976]]}}, "structure_relaxed_by_dft": {"cubic_cell_side_angstrom": 11.227, "positions_angstrom": {"Ca": [[4.558, 0.7, 1.932], [9.191, 6.202, 3.79], [3.659, 7.806, 1.639], [3.317, 3.861, 0.404], [3.175, 6.204, 5.587]], "La": [[8.491, 8.196, 9.028], [2.163, 0.361, 10.442], [1.632, 1.309, 6.443], [1.47, 6.379, 8.989], [6.027, 10.275, 7.133], [5.966, 4.921, 2.97], [0.499, 2.432, 2.477], [8.766, 10.987, 0.995]], "O": [[4.112, 10.013, 5.982], [2.652, 7.751, 7.612], [1.226, 2.137, 8.69], [10.707, 3.645, 10.198], [1.141, 9.856, 0.76], [6.762, 9.307, 4.497], [5.71, 7.351, 2.773], [1.551, 2.384, 0.068], [1.934, 4.452, 9.89], [2.201, 7.368, 11.196], [3.84, 1.389, 7.389], [10.295, 8.503, 7.705], [7.335, 6.122, 5.177], [8.862, 10.297, 9.8], [8.241, 3.804, 10.835], [10.986, 7.957, 10.65], [4.184, 9.205, 3.579], [1.703, 6.381, 3.483], [1.93, 10.484, 7.372], [4.68, 5.707, 0.79], [3.884, 9.853, 0.392], [6.121, 1.247, 8.723], [2.188, 8.298, 5.106], [5.358, 5.551, 6.977], [6.077, 10.361, 10.092], [1.571, 8.769, 2.735], [2.843, 5.029, 7.432], [2.116, 2.699, 4.3], [6.704, 0.556, 5.113], [2.238, 0.487, 1.859], [4.117, 4.52, 4.428], [7.911, 5.453, 1.718], [1.551, 4.507, 1.669], [9.068, 8.535, 1.152], [6.591, 10.992, 2.466], [5.337, 7.942, 10.666], [4.816, 3.562, 8.664], [5.141, 7.483, 5.353], [7.146, 1.156, 0.112], [9.78, 2.036, 0.95], [10.924, 6.581, 1.703], [4.098, 3.012, 2.316], [6.068, 2.605, 6.546], [6.871, 3.054, 3.995], [4.043, 9.612, 8.885], [2.104, 10.746, 4.157], [10.814, 4.617, 3.372], [8.806, 10.982, 3.739], [10.59, 10.135, 5.477], [4.562, 1.821, 4.497], [1.617, 9.209, 9.512], [11.069, 0.197, 10.444], [9.161, 1.682, 9.514], [6.762, 7.731, 7.445], [10.424, 0.011, 7.797], [10.87, 1.407, 4.642], [11.075, 10.834, 2.798], [4.299, 5.947, 9.407], [6.802, 5.864, 10.417], [10.786, 7.624, 4.365], [8.298, 9.964, 6.998], [9.226, 6.321, 10.843], [4.524, 1.276, 10.864]], "Si": [[2.569, 9.259, 8.138], [10.355, 11.179, 4.265], [5.126, 2.208, 7.814], [6.316, 6.688, 6.28], [10.014, 7.379, 0.629], [3.622, 3.066, 3.888], [7.204, 10.785, 3.911], [6.102, 2.112, 5.004], [1.224, 8.626, 10.982], [4.771, 9.43, 10.369], [8.035, 5.3, 0.13], [4.31, 4.985, 8.08], [1.425, 10.416, 2.43], [0.648, 5.482, 2.53], [3.11, 9.656, 4.804], [5.269, 6.319, 10.657], [5.537, 8.336, 4.0], [9.449, 2.723, 10.741], [1.058, 7.839, 3.984], [5.988, 0.825, 10.321], [1.004, 3.13, 9.942], [9.929, 0.244, 9.338], [9.924, 9.901, 6.949]]}}, "run_times": ["melt and quench on the learned potential PET-MAD-S 1.6 (with VASP's single points, to correct its pressure), 6 runs (96 to 102 atoms): 5,583 to 9,112 s each on 4 vCPUs (AMD EPYC).", "r²SCAN+rVV10 relaxation in VASP, 6 runs (96 to 102 atoms): 412 to 2,163 s each on 16 vCPUs (AMD EPYC, Intel Xeon).", "r²SCAN response to a field in VASP, 4 runs (96 to 102 atoms): 1,036 to 2,824 s each on 16 vCPUs (AMD EPYC, Intel Xeon).", "r²SCAN response to a field in VASP (again, by damped steps, as the Born charges had missed their sum rule) (99 atoms): 1,205 s on 16 vCPUs (Intel Xeon).", "r²SCAN+rVV10 force constants in VASP, 4 runs (96 to 102 atoms): 919 to 1,194 s each on 16 vCPUs (AMD EPYC, Intel Xeon).", "r²SCAN+rVV10 elastic constants in VASP, 6 runs (96 to 102 atoms): 614 to 2,864 s each on 16 vCPUs (AMD EPYC, Intel Xeon).", "HSE06 levels in VASP, 4 runs (96 to 102 atoms): 157 to 289 s each on 16 vCPUs (AMD EPYC, Intel Xeon).", "r²SCAN optical spectrum in VASP, 4 runs (96 to 102 atoms): 946 to 1,802 s each on 16 vCPUs (AMD EPYC)."]}